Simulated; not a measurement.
{"material": "amorphous B₀.₈Si₀.₂O₀.₆₄N₀.₆₄ on GaAs", "family": "amorphous insulators on silicon, germanium and other cubic channels", "design": {"channel": "GaAs", "host": "B", "guest": "Si", "share": 0.2, "nitrogen": 0.5}, "what": "one periodic stack of amorphous B₀.₈Si₀.₂O₀.₆₄N₀.₆₄ and GaAs(001), with two interfaces", "formula": "Ga48As40B64N56O56Si16", "method": "A stack is periodic, with two abrupt interfaces on GaAs(001), and has no native oxide, interlayer, hydrogen or fixed charge. Both of the channel's faces end in Ga. The insulator has just enough extra anions to take the electrons of the faces' cut bonds. The insulator was melted and quenched between the faces by the learned potential PET-MAD, with every mass set to 25 u, under restraints that keep the channel whole, its back bonds free of anions, the anions apart and the film unpolarised. Then r²SCAN relaxed it for up to about eight steps at one k-point, with the channel's inner planes held, and lined up the two sides by the potentials at their atoms. The insulator's edges are medians over 6 cells of the glass alone, which PET-MAD quenched and r²SCAN relaxed. They are from PBE0 with 1/ε∞ of exact exchange, in one snapshot of PET-MAD's zero-point and 300 K vibrations. The channel's edges are HSE06's at r²SCAN's lattice, with the valence edge raised as spin–orbit coupling raises r²SCAN's. The code is our DFT code, but for the channel's lattice and spin–orbit shift and the glass's ε∞, which are VASP's.", "check_against_measurements": {"summary": "This method failed its check, against internal photoemission from one group on 12 channels and photoemission from seven groups on silicon. Between channels, a change in the insulator's conduction edge over the channel's valence edge was 0.68 eV off (root mean square), where 0.5 was allowed and predicting no change gives 0.70. A change of insulator was 0.69 eV off for electrons, against 0.64, and 0.87 for holes, against 0.92. Without silica, both were about twice as far off as predicting no change. Against internal photoemission, the conduction edges of insulators other than silica lay 0.5 eV too low on silicon, on average, and 0.5 eV too high on germanium. Barriers for holes were 0.7 eV too high on average, and Al₂O₃'s and HfO₂'s on silicon 0.9 to 2.3 eV too high. Nine of the alloy channels weren't compared, SiGe among them. The channel's gap, which the barrier for electrons subtracts, is unchecked, as are the density, the permittivity and the bonds.", "properties": {}}, "caveats": ["The potential feels no long-range field, and it sets where the ions near the interface end up, and so the interface's dipole. Melting eight pairs again in r²SCAN moved their mean barriers by up to 0.7 eV, and the standard errors leave that out.", "A stack has a gap if r²SCAN gives it over 0.3 eV at its one k-point. The others are averaged in, and the mean is unsound if they are the majority.", "By our own rule, a cell is partly crystallised if its cations' strongest Bragg peak is over half a perfect crystal's. Glassy ones have 0.15 to 0.4 of it, and some lie between.", "The hybrid's gaps of these glasses can miss those of real films by about 2 eV either way. Silica's is 9.9 eV against a measured 8.9 (Afanas'ev and Stesmans, 2000)."], "this_stack": {"electron_barrier_ev": 3.178, "hole_barrier_ev": 2.521, "r2scan_gap_at_one_k_point_ev": 1.343}, "mean_of_all_stacks": {"electron_barrier_ev": null, "hole_barrier_ev": null, "percent_with_a_gap": 20.0}, "partly_crystallised": false, "strongest_bragg_peak_of_the_cations": 0.104, "mean_atom_of_the_channel_faces": {"bonds_to_insulator_anions": 1.688, "bonds_to_insulator_cations": 0.125, "bonds_along_the_face": 0.0, "share_with_under_four_bonds": 0.438}, "largest_force_left_ev_angstrom": 0.245, "quench_ps": 14.1, "structure_from_learned_potential": {"lattice_angstrom": [[11.336, 0.0, 0.0], [0.0, 11.336, 0.0], [0.0, 0.0, 33.837]], "sites_fractional": [["Ga", 0.9992, 0.0006, 0.4067], ["Ga", 0.2525, 0.2997, 0.4331], ["Ga", 0.9829, 0.4776, 0.4276], ["Ga", 0.2864, 0.7832, 0.424], ["Ga", 0.4778, 0.9785, 0.4064], ["Ga", 0.7404, 0.3015, 0.4223], ["Ga", 0.492, 0.503, 0.41], ["Ga", 0.7815, 0.7853, 0.4062], ["As", 0.1248, 0.381, 0.3807], ["As", 0.3628, 0.1381, 0.3816], ["As", 0.1386, 0.873, 0.3764], ["As", 0.3675, 0.637, 0.3766], ["As", 0.6245, 0.3848, 0.3693], ["As", 0.8628, 0.1413, 0.3788], ["As", 0.6308, 0.8836, 0.3702], ["As", 0.8874, 0.6217, 0.3798], ["Ga", 0.0016, 0.251, 0.3367], ["Ga", 0.2545, 0.0065, 0.3352], ["Ga", 0.0072, 0.7511, 0.3353], ["Ga", 0.2479, 0.5008, 0.3355], ["Ga", 0.4962, 0.2464, 0.3352], ["Ga", 0.7602, 0.0136, 0.3326], ["Ga", 0.5002, 0.7476, 0.3332], ["Ga", 0.7568, 0.5078, 0.3334], ["As", 0.125, 0.125, 0.2932], ["As", 0.375, 0.375, 0.2932], ["As", 0.125, 0.625, 0.2932], ["As", 0.375, 0.875, 0.2932], ["As", 0.625, 0.125, 0.2932], ["As", 0.875, 0.375, 0.2932], ["As", 0.625, 0.625, 0.2932], ["As", 0.875, 0.875, 0.2932], ["Ga", 0.0, 0.0, 0.2513], ["Ga", 0.25, 0.25, 0.2513], ["Ga", 0.0, 0.5, 0.2513], ["Ga", 0.25, 0.75, 0.2513], ["Ga", 0.5, 0.0, 0.2513], ["Ga", 0.75, 0.25, 0.2513], ["Ga", 0.5, 0.5, 0.2513], ["Ga", 0.75, 0.75, 0.2513], ["As", 0.125, 0.375, 0.2094], ["As", 0.375, 0.125, 0.2094], ["As", 0.125, 0.875, 0.2094], ["As", 0.375, 0.625, 0.2094], ["As", 0.625, 0.375, 0.2094], ["As", 0.875, 0.125, 0.2094], ["As", 0.625, 0.875, 0.2094], ["As", 0.875, 0.625, 0.2094], ["Ga", 0.0, 0.25, 0.1675], ["Ga", 0.25, 0.0, 0.1675], ["Ga", 0.0, 0.75, 0.1675], ["Ga", 0.25, 0.5, 0.1675], ["Ga", 0.5, 0.25, 0.1675], ["Ga", 0.75, 0.0, 0.1675], ["Ga", 0.5, 0.75, 0.1675], ["Ga", 0.75, 0.5, 0.1675], ["As", 0.125, 0.125, 0.1256], ["As", 0.375, 0.375, 0.1256], ["As", 0.125, 0.625, 0.1256], ["As", 0.375, 0.875, 0.1256], ["As", 0.625, 0.125, 0.1256], ["As", 0.875, 0.375, 0.1256], ["As", 0.625, 0.625, 0.1256], ["As", 0.875, 0.875, 0.1256], ["Ga", 0.0001, 0.9966, 0.0806], ["Ga", 0.2528, 0.245, 0.0832], ["Ga", 0.0023, 0.4971, 0.0847], ["Ga", 0.2499, 0.7512, 0.0829], ["Ga", 0.4965, 0.999, 0.0834], ["Ga", 0.7556, 0.2423, 0.084], ["Ga", 0.4994, 0.4978, 0.0848], ["Ga", 0.7523, 0.7541, 0.0842], ["As", 0.1234, 0.367, 0.0411], ["As", 0.3616, 0.1114, 0.0388], ["As", 0.126, 0.8677, 0.0362], ["As", 0.3791, 0.6239, 0.0418], ["As", 0.6233, 0.3664, 0.0457], ["As", 0.8687, 0.1169, 0.0362], ["As", 0.629, 0.8807, 0.0427], ["As", 0.8726, 0.6187, 0.0436], ["Ga", 0.9738, 0.2665, 0.9991], ["Ga", 0.2544, 0.9737, 0.9876], ["Ga", 0.0292, 0.6994, 0.0033], ["Ga", 0.2271, 0.5221, 0.0057], ["Ga", 0.5188, 0.2179, 0.0086], ["Ga", 0.7109, 0.024, 0.9913], ["Ga", 0.541, 0.7185, 0.0052], ["Ga", 0.7353, 0.4972, 0.0045], ["O", 0.9995, 0.3003, 0.5867], ["O", 0.3068, 0.2251, 0.7227], ["B", 0.0004, 0.0039, 0.7173], ["O", 0.623, 0.5359, 0.9009], ["B", 0.1283, 0.6464, 0.4835], ["O", 0.8835, 0.2382, 0.7592], ["N", 0.2128, 0.8501, 0.5577], ["O", 0.1992, 0.4617, 0.9244], ["O", 0.6058, 0.3222, 0.9276], ["O", 0.7066, 0.9461, 0.4698], ["O", 0.5412, 0.5417, 0.7378], ["O", 0.2223, 0.2215, 0.5446], ["N", 0.1076, 0.9142, 0.8354], ["B", 0.1815, 0.3546, 0.905], ["Si", 0.3327, 0.2261, 0.7707], ["N", 0.8463, 0.5955, 0.5237], ["O", 0.1016, 0.3946, 0.7417], ["B", 0.9123, 0.4431, 0.9409], ["Si", 0.1949, 0.7853, 0.8323], ["B", 0.6542, 0.8801, 0.4989], ["Si", 0.556, 0.286, 0.7391], ["B", 0.2915, 0.6617, 0.6112], ["B", 0.1501, 0.2251, 0.5118], ["O", 0.0304, 0.9206, 0.9074], ["N", 0.7618, 0.3703, 0.865], ["B", 0.6444, 0.5223, 0.484], ["O", 0.5874, 0.3082, 0.5906], ["B", 0.4288, 0.8955, 0.482], ["B", 0.4776, 0.2965, 0.5761], ["B", 0.3282, 0.2619, 0.5568], ["O", 0.0692, 0.0693, 0.4492], ["N", 0.7813, 0.808, 0.5995], ["N", 0.0251, 0.3297, 0.8059], ["B", 0.3024, 0.9106, 0.5368], ["B", 0.6927, 0.6163, 0.6481], ["O", 0.6858, 0.4541, 0.5153], ["Si", 0.0276, 0.9762, 0.8005], ["B", 0.0867, 0.929, 0.6467], ["B", 0.0145, 0.5586, 0.6771], ["N", 0.6952, 0.9923, 0.851], ["O", 0.7461, 0.9232, 0.9503], ["N", 0.3926, 0.947, 0.5657], ["B", 0.462, 0.8787, 0.9505], ["B", 0.0514, 0.3217, 0.8489], ["N", 0.5307, 0.8946, 0.5094], ["O", 0.8181, 0.7754, 0.7086], ["B", 0.469, 0.3075, 0.8251], ["B", 0.6531, 0.8884, 0.8329], ["N", 0.9692, 0.2786, 0.8766], ["O", 0.323, 0.0964, 0.791], ["N", 0.176, 0.6983, 0.7912], ["O", 0.4115, 0.3487, 0.4374], ["B", 0.8882, 0.8497, 0.614], ["O", 0.4407, 0.2316, 0.5427], ["B", 0.8281, 0.9613, 0.4655], ["O", 0.733, 0.7281, 0.9243], ["O", 0.2007, 0.9478, 0.6313], ["B", 0.7434, 0.4577, 0.6544], ["B", 0.8108, 0.0455, 0.8442], ["B", 0.2598, 0.3104, 0.8345], ["N", 0.8333, 0.4262, 0.5688], ["N", 0.361, 0.7672, 0.6186], ["O", 0.6841, 0.6397, 0.4804], ["N", 0.3627, 0.3384, 0.5896], ["B", 0.6041, 0.2018, 0.9338], ["N", 0.1498, 0.4472, 0.6066], ["N", 0.3971, 0.0258, 0.8545], ["Si", 0.4552, 0.7379, 0.8115], ["B", 0.0808, 0.3875, 0.5765], ["Si", 0.4363, 0.074, 0.9021], ["O", 0.0204, 0.4382, 0.6787], ["B", 0.1657, 0.9564, 0.7211], ["B", 0.4871, 0.7502, 0.7282], ["N", 0.4788, 0.2769, 0.781], ["B", 0.0981, 0.7122, 0.7569], ["O", 0.318, 0.9178, 0.4972], ["B", 0.7983, 0.9189, 0.7918], ["Si", 0.2911, 0.4272, 0.6228], ["O", 0.6428, 0.1172, 0.6312], ["N", 0.3534, 0.1602, 0.9293], ["N", 0.1724, 0.041, 0.9459], ["N", 0.068, 0.5304, 0.4733], ["N", 0.4123, 0.7387, 0.7624], ["O", 0.288, 0.3484, 0.6649], ["Si", 0.5929, 0.0654, 0.6734], ["B", 0.1593, 0.7361, 0.5561], ["B", 0.0798, 0.8673, 0.8765], ["N", 0.2373, 0.3217, 0.7921], ["B", 0.4342, 0.4909, 0.7324], ["O", 0.4559, 0.9365, 0.9165], ["B", 0.1039, 0.5294, 0.938], ["B", 0.6736, 0.0972, 0.8746], ["B", 0.1008, 0.5741, 0.6102], ["O", 0.5643, 0.8113, 0.9555], ["Si", 0.4525, 0.6834, 0.6462], ["Si", 0.626, 0.398, 0.8875], ["N", 0.6699, 0.3752, 0.7265], ["O", 0.6064, 0.259, 0.4533], ["N", 0.4581, 0.0148, 0.6732], ["Si", 0.714, 0.8694, 0.7189], ["O", 0.8793, 0.8952, 0.4353], ["B", 0.932, 0.1893, 0.7262], ["O", 0.3277, 0.5302, 0.7428], ["N", 0.0719, 0.987, 0.7541], ["N", 0.0912, 0.6862, 0.5229], ["N", 0.5598, 0.4732, 0.4593], ["N", 0.1665, 0.3174, 0.4817], ["O", 0.7401, 0.8293, 0.8108], ["N", 0.7911, 0.152, 0.867], ["O", 0.808, 0.2184, 0.5875], ["B", 0.5059, 0.903, 0.5531], ["N", 0.885, 0.9976, 0.8128], ["N", 0.3578, 0.5644, 0.6305], ["O", 0.941, 0.6113, 0.7036], ["O", 0.9061, 0.0771, 0.7141], ["B", 0.3367, 0.3156, 0.6984], ["O", 0.6842, 0.5261, 0.8199], ["O", 0.4888, 0.6025, 0.8218], ["N", 0.0679, 0.4369, 0.5362], ["B", 0.5673, 0.5136, 0.8285], ["O", 0.1291, 0.7553, 0.8753], ["O", 0.9818, 0.7452, 0.7542], ["B", 0.1205, 0.3491, 0.7791], ["O", 0.0061, 0.2495, 0.7023], ["N", 0.8046, 0.497, 0.9528], ["Si", 0.2917, 0.887, 0.6005], ["N", 0.6059, 0.7015, 0.6346], ["N", 0.6809, 0.5372, 0.6812], ["N", 0.6177, 0.1497, 0.9721], ["Si", 0.6918, 0.2402, 0.6145], ["O", 0.9735, 0.5824, 0.5858], ["N", 0.3407, 0.8044, 0.8372], ["B", 0.058, 0.0264, 0.928], ["O", 0.9782, 0.1147, 0.9261], ["Si", 0.6961, 0.5931, 0.9384], ["N", 0.4266, 0.864, 0.4407], ["N", 0.9426, 0.3208, 0.9496], ["B", 0.5274, 0.3486, 0.4545], ["B", 0.3606, 0.1166, 0.8296], ["B", 0.6521, 0.7955, 0.6102], ["B", 0.7639, 0.6828, 0.5083], ["B", 0.7204, 0.8322, 0.5621], ["O", 0.6885, 0.9593, 0.6833], ["B", 0.37, 0.9832, 0.6962], ["O", 0.7668, 0.9473, 0.7548], ["O", 0.4407, 0.7083, 0.6931], ["N", 0.6114, 0.1906, 0.7041], ["N", 0.7283, 0.3308, 0.655], ["B", 0.8821, 0.3105, 0.5794], ["O", 0.3815, 0.8712, 0.9795], ["N", 0.9879, 0.89, 0.6247], ["B", 0.7615, 0.4334, 0.8283], ["N", 0.5797, 0.1308, 0.8984], ["N", 0.7896, 0.5493, 0.6279], ["O", 0.0563, 0.1485, 0.5127], ["O", 0.4413, 0.3774, 0.7128], ["N", 0.1476, 0.2499, 0.9252], ["O", 0.2067, 0.6998, 0.4604], ["B", 0.7852, 0.4853, 0.5347], ["N", 0.604, 0.8638, 0.5778], ["B", 0.6357, 0.4924, 0.7166], ["O", 0.8605, 0.3841, 0.4434], ["B", 0.9139, 0.7136, 0.7213], ["B", 0.0069, 0.0859, 0.4824], ["N", 0.7403, 0.8044, 0.5212], ["O", 0.8242, 0.3987, 0.7962], ["O", 0.1696, 0.6883, 0.7243], ["N", 0.5343, 0.8526, 0.8306], ["O", 0.0676, 0.6174, 0.648], ["B", 0.0427, 0.363, 0.7083], ["N", 0.6207, 0.5971, 0.9817], ["N", 0.3705, 0.2426, 0.8426], ["N", 0.0761, 0.9506, 0.6892], ["N", 0.1254, 0.6045, 0.972], ["B", 0.8656, 0.5244, 0.5953], ["B", 0.6829, 0.2937, 0.6928], ["N", 0.1816, 0.6605, 0.5902], ["B", 0.2289, 0.1542, 0.9336], ["N", 0.5295, 0.3994, 0.8461], ["Si", 0.9967, 0.5733, 0.5334], ["B", 0.8428, 0.2669, 0.8705], ["B", 0.4212, 0.9031, 0.8442], ["N", 0.1732, 0.3499, 0.8614], ["N", 0.2848, 0.9536, 0.7207], ["O", 0.5966, 0.7981, 0.7309], ["B", 0.0115, 0.2391, 0.9202], ["O", 0.9956, 0.514, 0.9207], ["B", 0.6861, 0.8252, 0.9421], ["B", 0.9102, 0.321, 0.7875], ["O", 0.8909, 0.0408, 0.4868], ["Si", 0.283, 0.6655, 0.7544], ["B", 0.1079, 0.4235, 0.496]]}, "structure_after_r2scan": {"lattice_angstrom": [[11.336, 0.0, 0.0], [0.0, 11.336, 0.0], [0.0, 0.0, 33.837]], "sites_fractional": [["Ga", 0.9968, 0.0007, 0.4081], ["Ga", 0.2502, 0.3034, 0.4345], ["Ga", 0.9792, 0.479, 0.4295], ["Ga", 0.2829, 0.7874, 0.4268], ["Ga", 0.4783, 0.9808, 0.4081], ["Ga", 0.7373, 0.3002, 0.4232], ["Ga", 0.4888, 0.5033, 0.4104], ["Ga", 0.7796, 0.785, 0.4078], ["As", 0.1227, 0.384, 0.3819], ["As", 0.3617, 0.1384, 0.3821], ["As", 0.1366, 0.8739, 0.3776], ["As", 0.3653, 0.6402, 0.378], ["As", 0.6222, 0.3851, 0.3696], ["As", 0.8614, 0.1413, 0.3797], ["As", 0.6299, 0.8833, 0.3712], ["As", 0.8858, 0.6228, 0.3807], ["Ga", 0.0019, 0.2519, 0.3375], ["Ga", 0.2539, 0.0059, 0.3357], ["Ga", 0.0065, 0.7513, 0.3358], ["Ga", 0.2479, 0.5017, 0.3364], ["Ga", 0.4956, 0.2455, 0.3355], ["Ga", 0.7598, 0.0128, 0.3331], ["Ga", 0.4993, 0.7469, 0.3339], ["Ga", 0.756, 0.5079, 0.3339], ["As", 0.125, 0.125, 0.2932], ["As", 0.375, 0.375, 0.2932], ["As", 0.125, 0.625, 0.2932], ["As", 0.375, 0.875, 0.2932], ["As", 0.625, 0.125, 0.2932], ["As", 0.875, 0.375, 0.2932], ["As", 0.625, 0.625, 0.2932], ["As", 0.875, 0.875, 0.2932], ["Ga", 0.0, 0.0, 0.2513], ["Ga", 0.25, 0.25, 0.2513], ["Ga", 0.0, 0.5, 0.2513], ["Ga", 0.25, 0.75, 0.2513], ["Ga", 0.5, 0.0, 0.2513], ["Ga", 0.75, 0.25, 0.2513], ["Ga", 0.5, 0.5, 0.2513], ["Ga", 0.75, 0.75, 0.2513], ["As", 0.125, 0.375, 0.2094], ["As", 0.375, 0.125, 0.2094], ["As", 0.125, 0.875, 0.2094], ["As", 0.375, 0.625, 0.2094], ["As", 0.625, 0.375, 0.2094], ["As", 0.875, 0.125, 0.2094], ["As", 0.625, 0.875, 0.2094], ["As", 0.875, 0.625, 0.2094], ["Ga", 0.0, 0.25, 0.1675], ["Ga", 0.25, 0.0, 0.1675], ["Ga", 0.0, 0.75, 0.1675], ["Ga", 0.25, 0.5, 0.1675], ["Ga", 0.5, 0.25, 0.1675], ["Ga", 0.75, 0.0, 0.1675], ["Ga", 0.5, 0.75, 0.1675], ["Ga", 0.75, 0.5, 0.1675], ["As", 0.125, 0.125, 0.1256], ["As", 0.375, 0.375, 0.1256], ["As", 0.125, 0.625, 0.1256], ["As", 0.375, 0.875, 0.1256], ["As", 0.625, 0.125, 0.1256], ["As", 0.875, 0.375, 0.1256], ["As", 0.625, 0.625, 0.1256], ["As", 0.875, 0.875, 0.1256], ["Ga", 0.9985, 0.9986, 0.0812], ["Ga", 0.251, 0.2471, 0.0836], ["Ga", 0.0026, 0.4977, 0.0847], ["Ga", 0.2495, 0.7501, 0.083], ["Ga", 0.498, 0.9994, 0.084], ["Ga", 0.7453, 0.2491, 0.082], ["Ga", 0.5056, 0.4913, 0.0833], ["Ga", 0.7521, 0.7535, 0.0845], ["As", 0.1241, 0.3684, 0.0408], ["As", 0.3535, 0.1026, 0.0418], ["As", 0.1181, 0.8633, 0.0379], ["As", 0.3802, 0.6234, 0.0429], ["As", 0.6005, 0.3486, 0.0402], ["As", 0.8662, 0.1187, 0.0373], ["As", 0.6295, 0.883, 0.0435], ["As", 0.8643, 0.6117, 0.0447], ["Ga", 0.9721, 0.2661, 0.0002], ["Ga", 0.2525, 0.9651, 0.9921], ["Ga", 0.0179, 0.6979, 0.0055], ["Ga", 0.2284, 0.5252, 0.0056], ["Ga", 0.4605, 0.1907, 0.9889], ["Ga", 0.7071, 0.0337, 0.9931], ["Ga", 0.5406, 0.7195, 0.007], ["Ga", 0.7252, 0.4835, 0.006], ["O", 0.9944, 0.3036, 0.5897], ["O", 0.3101, 0.2347, 0.7274], ["B", 0.9975, 0.02, 0.7207], ["O", 0.6327, 0.5459, 0.904], ["B", 0.1254, 0.6475, 0.4858], ["O", 0.892, 0.2733, 0.7606], ["N", 0.2086, 0.8512, 0.5611], ["O", 0.2024, 0.465, 0.9315], ["O", 0.6259, 0.3311, 0.9289], ["O", 0.7047, 0.9453, 0.4716], ["O", 0.5454, 0.5479, 0.742], ["O", 0.2208, 0.226, 0.5459], ["N", 0.1053, 0.9214, 0.8382], ["B", 0.1879, 0.3618, 0.909], ["Si", 0.3355, 0.2392, 0.7752], ["N", 0.8437, 0.5965, 0.5266], ["O", 0.1173, 0.4197, 0.7456], ["B", 0.9151, 0.4427, 0.9429], ["Si", 0.19, 0.7913, 0.8321], ["B", 0.6513, 0.8791, 0.5006], ["Si", 0.5606, 0.2906, 0.7437], ["B", 0.2872, 0.6655, 0.6148], ["B", 0.1486, 0.226, 0.5131], ["O", 0.0468, 0.9177, 0.9123], ["N", 0.7714, 0.3843, 0.8651], ["B", 0.6473, 0.5226, 0.4838], ["O", 0.5834, 0.307, 0.5952], ["B", 0.427, 0.8948, 0.4842], ["B", 0.4751, 0.2955, 0.5798], ["B", 0.3264, 0.2644, 0.5592], ["O", 0.0681, 0.0678, 0.4505], ["N", 0.7812, 0.8105, 0.6011], ["N", 0.0359, 0.3549, 0.8088], ["B", 0.2999, 0.9073, 0.5393], ["B", 0.6916, 0.6185, 0.65], ["O", 0.6845, 0.4549, 0.5157], ["Si", 0.0265, 0.9864, 0.8034], ["B", 0.0841, 0.9379, 0.6498], ["B", 0.0144, 0.5466, 0.6796], ["N", 0.6877, 0.0143, 0.8492], ["O", 0.7458, 0.9317, 0.9527], ["N", 0.3901, 0.9458, 0.5679], ["B", 0.4653, 0.8809, 0.9532], ["B", 0.0582, 0.3398, 0.8515], ["N", 0.5283, 0.8953, 0.5114], ["O", 0.8216, 0.7631, 0.7032], ["B", 0.4739, 0.318, 0.8294], ["B", 0.6443, 0.9077, 0.834], ["N", 0.9765, 0.2867, 0.8776], ["O", 0.3173, 0.1122, 0.7969], ["N", 0.1768, 0.7107, 0.7896], ["O", 0.4085, 0.3537, 0.4385], ["B", 0.8885, 0.8505, 0.6162], ["O", 0.4394, 0.2323, 0.5458], ["B", 0.8257, 0.9612, 0.4668], ["O", 0.7445, 0.734, 0.9296], ["O", 0.1987, 0.9531, 0.6342], ["B", 0.741, 0.4594, 0.6567], ["B", 0.8073, 0.0589, 0.8444], ["B", 0.2669, 0.3283, 0.8394], ["N", 0.8276, 0.4277, 0.5712], ["N", 0.3567, 0.7706, 0.6226], ["O", 0.6879, 0.6396, 0.4802], ["N", 0.3603, 0.3381, 0.5928], ["B", 0.6156, 0.2119, 0.9351], ["N", 0.1493, 0.447, 0.6082], ["N", 0.3865, 0.0379, 0.8605], ["Si", 0.4539, 0.7513, 0.8141], ["B", 0.0779, 0.387, 0.5787], ["Si", 0.4417, 0.0838, 0.9062], ["O", 0.0295, 0.4267, 0.682], ["B", 0.1616, 0.9696, 0.7237], ["B", 0.4963, 0.7542, 0.7304], ["N", 0.4833, 0.2822, 0.7858], ["B", 0.1026, 0.7218, 0.7541], ["O", 0.3152, 0.9081, 0.4997], ["B", 0.8034, 0.9182, 0.7936], ["Si", 0.2891, 0.4288, 0.6256], ["O", 0.6414, 0.119, 0.6364], ["N", 0.3669, 0.1673, 0.941], ["N", 0.18, 0.047, 0.9506], ["N", 0.0606, 0.532, 0.4764], ["N", 0.4183, 0.7512, 0.7643], ["O", 0.2898, 0.3545, 0.6688], ["Si", 0.5965, 0.067, 0.6791], ["B", 0.1564, 0.7367, 0.5593], ["B", 0.0817, 0.868, 0.8785], ["N", 0.2483, 0.3419, 0.7972], ["B", 0.4378, 0.5001, 0.7357], ["O", 0.4587, 0.9482, 0.9212], ["B", 0.1024, 0.533, 0.9413], ["B", 0.6727, 0.1147, 0.8743], ["B", 0.0977, 0.5734, 0.6123], ["O", 0.5677, 0.8132, 0.9564], ["Si", 0.4517, 0.6861, 0.6485], ["Si", 0.6374, 0.4099, 0.8887], ["N", 0.6722, 0.381, 0.7302], ["O", 0.6013, 0.2579, 0.4531], ["N", 0.4631, 0.0125, 0.68], ["Si", 0.7272, 0.8612, 0.7188], ["O", 0.8763, 0.895, 0.4363], ["B", 0.9485, 0.2078, 0.7324], ["O", 0.3319, 0.5421, 0.7455], ["N", 0.0699, 0.9969, 0.7572], ["N", 0.0914, 0.685, 0.5256], ["N", 0.5624, 0.4738, 0.4589], ["N", 0.1627, 0.318, 0.4828], ["O", 0.7268, 0.844, 0.8122], ["N", 0.7932, 0.165, 0.8683], ["O", 0.8035, 0.2195, 0.5907], ["B", 0.5042, 0.9041, 0.5552], ["N", 0.8823, 0.0021, 0.8153], ["N", 0.3547, 0.5673, 0.6333], ["O", 0.9419, 0.5952, 0.7072], ["O", 0.9074, 0.1003, 0.7206], ["B", 0.3397, 0.3237, 0.7023], ["O", 0.6865, 0.5441, 0.8236], ["O", 0.4895, 0.6167, 0.8258], ["N", 0.0651, 0.4348, 0.5382], ["B", 0.5697, 0.5283, 0.8315], ["O", 0.1234, 0.7532, 0.8742], ["O", 0.9859, 0.7498, 0.75], ["B", 0.1334, 0.3739, 0.7832], ["O", 0.0477, 0.2473, 0.7143], ["N", 0.8106, 0.4987, 0.9567], ["Si", 0.2885, 0.8898, 0.6034], ["N", 0.6052, 0.704, 0.6361], ["N", 0.6774, 0.5389, 0.6831], ["N", 0.6158, 0.1585, 0.9735], ["Si", 0.6896, 0.241, 0.6187], ["O", 0.9731, 0.5802, 0.5879], ["N", 0.3347, 0.8156, 0.8388], ["B", 0.0692, 0.0284, 0.9299], ["O", 0.9898, 0.1154, 0.9246], ["Si", 0.7052, 0.5987, 0.9421], ["N", 0.4249, 0.8674, 0.4425], ["N", 0.9456, 0.319, 0.9503], ["B", 0.5263, 0.3502, 0.455], ["B", 0.3567, 0.1312, 0.8353], ["B", 0.6514, 0.7978, 0.6119], ["B", 0.7634, 0.6829, 0.5096], ["B", 0.7203, 0.833, 0.5638], ["O", 0.6959, 0.9634, 0.6879], ["B", 0.3695, 0.9876, 0.7013], ["O", 0.8015, 0.9224, 0.7541], ["O", 0.4459, 0.7111, 0.6959], ["N", 0.6153, 0.1934, 0.7093], ["N", 0.7284, 0.3323, 0.6587], ["B", 0.8766, 0.3122, 0.582], ["O", 0.3841, 0.8671, 0.9819], ["N", 0.9862, 0.8927, 0.6286], ["B", 0.7701, 0.4553, 0.8299], ["N", 0.5811, 0.1444, 0.9001], ["N", 0.7875, 0.551, 0.6299], ["O", 0.0562, 0.1473, 0.5141], ["O", 0.4437, 0.3858, 0.7166], ["N", 0.1581, 0.2529, 0.9272], ["O", 0.2029, 0.6964, 0.4612], ["B", 0.7821, 0.4854, 0.5365], ["N", 0.6036, 0.8662, 0.5795], ["B", 0.6371, 0.4975, 0.7196], ["O", 0.8574, 0.3836, 0.4439], ["B", 0.9171, 0.7062, 0.7192], ["B", 0.0055, 0.0853, 0.4837], ["N", 0.7362, 0.8027, 0.5229], ["O", 0.8396, 0.4356, 0.7981], ["O", 0.1791, 0.7015, 0.7224], ["N", 0.5268, 0.8683, 0.8349], ["O", 0.0625, 0.6105, 0.6507], ["B", 0.0663, 0.3669, 0.7138], ["N", 0.625, 0.6002, 0.9846], ["N", 0.3751, 0.2562, 0.8488], ["N", 0.0719, 0.9677, 0.6918], ["N", 0.1189, 0.6083, 0.9752], ["B", 0.8633, 0.5265, 0.597], ["B", 0.6858, 0.2974, 0.6971], ["N", 0.1775, 0.6629, 0.5938], ["B", 0.2339, 0.1606, 0.9401], ["N", 0.5351, 0.4123, 0.8489], ["Si", 0.9949, 0.5716, 0.5346], ["B", 0.8497, 0.2785, 0.871], ["B", 0.4119, 0.9154, 0.8477], ["N", 0.1788, 0.3671, 0.8658], ["N", 0.2806, 0.9612, 0.7247], ["O", 0.6086, 0.7954, 0.7331], ["B", 0.0172, 0.2409, 0.9204], ["O", 0.9983, 0.5131, 0.9223], ["B", 0.6904, 0.8309, 0.945], ["B", 0.922, 0.3541, 0.7892], ["O", 0.8893, 0.0405, 0.4881], ["Si", 0.2883, 0.6798, 0.7542], ["B", 0.1034, 0.4225, 0.498]]}, "definitions": "The barrier for holes is the channel's valence edge less the insulator's, and that for electrons is the insulator's conduction edge less the channel's. By our own rule, the glass's valence edge passes over one filled level for every 20 anions, which in oxides usually puts it 0.2 to 0.7 eV under the highest, and with nitrogen can put it further. Its conduction edge passes over up to as many empty levels that are spread over fewer than ten atoms.", "notes_on_the_results": {"why_null": "Most of this design's stacks have no gap, so charge can cross their interfaces and pin the line-up. The mean barriers are left null, as are those of each stack with no gap."}, "run_times": ["r²SCAN and HSE06 on the channel's crystal in our DFT code (8 atoms): 46 s on 16 vCPUs (Intel Xeon).", "melt, quench and vibrations of the glass with PET-MAD, 6 runs (139 atoms): 1,446 to 3,220 s each on 4 vCPUs (AMD EPYC, Intel Xeon).", "r²SCAN relaxation of the glass in our DFT code, 6 runs (139 atoms): 175 to 737 s each on 16 vCPUs (AMD EPYC, Intel Xeon).", "levels of the glass in our DFT code, once with HSE06 and twice with dielectric-dependent PBE0, 6 runs (139 atoms): 303 to 923 s each on 16 vCPUs (AMD EPYC, Intel Xeon).", "melt and quench of the insulator on the channel with PET-MAD, 10 runs (280 atoms): 1,276 to 3,582 s each on 16 vCPUs (AMD EPYC).", "r²SCAN relaxation of the stack in our DFT code, 10 runs (280 atoms): 317 to 791 s each on 16 vCPUs (AMD EPYC, Intel Xeon)."]}